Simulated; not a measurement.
{"formula": "CeAg2TeO6", "space_group": "R-3", "property": "orbital make-up of the electronic states", "method": {"name": "r²SCAN, with Löwdin's projections of the states", "program": "our DFT code", "known_error": "In our tests on 61 crystals, our DFT code and VASP agreed within 0.05 eV on a centre and 1 point on a share nine times in ten, but another choice of orbitals often changes a share by 10 to 60% of itself, and typically moves a centre by 0.1 eV, or by 0.3 for an early metal's d and 0.7 for a metal's p."}, "notes": ["Our DFT code projects the states on free atoms' orbitals, made orthogonal by Löwdin's method, and our own script averages over energy, so counts and shares are approximate.", "A shell's centre is the mean energy of the middle 80% of its filled states, over all its element's atoms, and its marks are the means around their 10% and 90% points. Its count includes its share of the bonds, so a formally empty shell has one too.", "What a shell has below the lowest energy that is counted, as in the 2s bands of N, O and F, is left out, so its count can be short.", "Energies are from the valence-band top, and states are counted down to −12 eV, or −17 for Te 5s. A shell may have gaps between its marks, so its centre is a mean and needn't be a level. Weight in a distant band can pull a mark far out, and the centre too.", "The shares of the highest filled and the lowest empty state are means over any states that are degenerate with them. Those within 0.3 eV can differ, since a flatter band nearby can outweigh that state.", "The rest of the states lies in shells that aren't named, such as most elements' outer s, or in no orbital, as between the atoms. Most metals' empty p shells aren't projected on, so their neighbours' counts and shares take in part of that weight.", "The d shell of Ce is wide enough to take in part of the neighbours' states, so its weight in the filled states can be too high.", "These states are calculated without spin–orbit coupling, which would split Ce 4f and Te 5p.", "The remaining notes are on the crystal's structure and ground state.", "r²SCAN puts Cu's and Ag's filled d levels too high, so such a compound's gap is typically 0.8 to 1.5 eV too narrow, and can close.", "With spin–orbit coupling a gap in r²SCAN is usually too narrow, so it needn't be nearer the real one than the gap without."], "structure": {"cell": {"a": 5.677, "c": 14.349}, "sites": [["Ag", "6c", 0, 0, 0.2492], ["Ce", "3a", 0, 0, 0], ["Te", "3b", 0, 0, 0.5], ["O", "18f", 0.0297, 0.4235, 0.2441]], "relaxed_in": "r²SCAN", "starting_structure": "a calculated one from the Alexandria database"}, "values": {"filled_shells": {"Ag 4d": {"electrons_per_atom": 9.9, "centre_eV": -1.43, "lower_mark_eV": -3.2, "upper_mark_eV": -0.3}, "Ce 5d": {"electrons_per_atom": 1.5, "centre_eV": -3.78, "lower_mark_eV": -6.5, "upper_mark_eV": -1.4}, "Ce 4f": {"electrons_per_atom": 0.9, "centre_eV": -1.87, "lower_mark_eV": -4.1, "upper_mark_eV": -0.3}, "Te 5s": {"electrons_per_atom": 0.7, "centre_eV": -9.59, "lower_mark_eV": -12.8, "upper_mark_eV": -8.8}, "Te 5p": {"electrons_per_atom": 1.2, "centre_eV": -5.8, "lower_mark_eV": -6.3, "upper_mark_eV": -4.3}, "O 2p": {"electrons_per_atom": 4.9, "centre_eV": -2.88, "lower_mark_eV": -5.7, "upper_mark_eV": -0.5}}, "shares_within_0.3_eV_of_the_valence_band_top_percent": {"O 2p": 48, "Ag 4d": 47, "Ce 4f": 2, "the rest": 2}, "shares_within_0.3_eV_of_the_conduction_band_bottom_percent": {"Ce 4f": 95, "O 2p": 3, "the rest": 1}, "shares_of_the_highest_filled_state_percent": {"O 2p": 50, "Ag 4d": 42, "Ce 4f": 6, "the rest": 2}, "shares_of_the_lowest_empty_state_percent": {"Ce 4f": 98, "O 2p": 1, "the rest": 1}}, "ground_state": {"method": "r²SCAN", "program": "our DFT code", "energy_above_hull_meV_per_atom": 2, "magnetic_order": "none"}, "run_times": {"this_property": ["Our DFT code, r²SCAN single point with density of states (10 atoms, 6×6×6 k-mesh, 12×12×12 k-mesh for the density of states): 9 s on 16 vCPUs (AMD EPYC)."]}}